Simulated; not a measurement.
{"formula": "TiMoTe3F", "space_group": "P3m1", "property": "lattice thermal conductivity", "of": {"temperature_K": 300}, "method": {"name": "the phonons' Boltzmann equation with three-phonon, four-phonon and isotope scattering but none by spins, and wave-like tunnelling between branches, on forces from r²SCAN+rVV10", "program": "The DFT code, phono3py 4.13 and FourPhonon 1.3, with our own scripts for the force constants", "known_error": "In our tests near 300 K, some in PBEsol, crystals that were too anharmonic for this method or had imaginary modes came out at 0.3 to 4 times the measured value."}, "notes": ["The crystal is taken as perfectly ordered, and any mixing of its elements on one kind of site, as in a solid solution, would usually lower the conductivity, and greatly if their masses differ widely.", "The forces are those of the ferromagnetic state that was calculated, at 0 K. Heat that the spins carry is left out, and so is their scattering of phonons. That scattering would lower the lattice's part, above all where the spins are disordered. In our test at 300 K, MnF₂, MnO and MnTe, and NiO and Fe₂O₃ with a U, came out at 0.7 to 1.4 times their measured conductivities, but Cr₂O₃ at 3.4 times.", "An element's sites are numbered in the order in which the structure lists them.", "Wavevectors q are in the reciprocal axes of the conventional cell.", "The values leave out spin–orbit coupling.", "The remaining notes are on the crystal's structure and ground state.", "Without a U, the gap in r²SCAN+rVV10 of a compound with moments on an open d shell can be several times too narrow.", "With spin–orbit coupling a gap in r²SCAN+rVV10 is usually too narrow, so it needn't be nearer the real one than the gap without.", "r²SCAN+rVV10 can choose the wrong magnetic order, or give one to a crystal that really has none."], "caution": "Some of these results are doubtful; see the notes after them.", "values": {"conductivity_W_per_m_K": null}, "structure": {"cell": {"a": 3.475, "c": 12.886}, "sites": [["Ti", "1a", 0, 0, 0], ["Mo", "1b", "1/3", "2/3", 0.4371], ["Te", "1a", 0, 0, 0.2966], ["Te", "1a", 0, 0, 0.5787], ["Te", "1b", "1/3", "2/3", 0.8548], ["F", "1b", "1/3", "2/3", 0.0824]], "relaxed_in": "r²SCAN+rVV10", "starting_structure": "a calculated one, made by putting other elements into a structure from the Materials Project or the Crystallography Open Database and relaxing it with the learned potential PET-OMat"}, "ground_state": {"method": "r²SCAN+rVV10", "program": "dft", "energy_above_hull_meV_per_atom": 229, "magnetic_order": "ferromagnetic", "kind_of_order_is_decided_in_this_method": false}, "notes_on_the_results": {"notes": ["Those differ slightly, which adds to the error of any difference between the runs, and can by itself fail a check.", "The conductivity isn't settled, since at 300 K the calculated widths of its phonons are on average 30.1% of their frequencies, counting none as over 100%, and we trust this perturbation theory only up to 8%. Without four-phonon scattering, whose calculated rates are unsure once they are so high, the mean width would be 17.5%. The fitted force constants give no imaginary phonon.", "The solution itself came to 0.85 W/(m K), as a mean over directions. That and the figures below may be far off, and count as no values. In our tests, crystals that were too anharmonic mostly came out at 0.4 to 0.9 times their measured conductivities, but CuI at 4 times. The force constants were fitted to the forces in 182 randomly displaced supercells, without the long-range forces of Born charges, which couldn't be calculated.", "By direction, the solution came to 1.11 W/(m K) in the plane of a and b, and 0.34 along c. The lowest isn't settled, since much of it is tunnelling between modes, which this method overestimates across weakly bound layers or chains.", "The heat capacity is 1.73 MJ/(m³ K). In displacements as large as classical thermal motion's, the cubic forces are 15% of the harmonic ones. The strongest bonds set that figure, which says little of a loosely held atom. Over all the modes, most of which carry little heat, the phonons' widths are on average 30.1% of their frequencies, and would be 17.5% without four-phonon scattering. Four-phonon collisions make 33% of the scattering of those that carry the heat.", "Half of the heat is carried by phonons below 61 cm⁻¹, and nine tenths below 162, in a spectrum that reaches 374 and whose widest gap runs from 294 to 318. Half is carried by free paths of over 5.6 nm, in modes that hold 1.8% of the heat capacity. Half is carried by phonons that are faster than 2.0 km/s, and half by those that live longer than 3.0 ps. These medians follow whichever modes still carry the heat, so more scattering can raise them.", "By frequency, in steps of 50 cm⁻¹ from zero, the shares of the heat are 38, 41, 9, 4, 2 and 6%. By branch, counted from the lowest at each wavevector, the first 6 carry 12, 10, 14, 16, 26 and 4%, and the other 12 together 18%.", "These are the 8 modes with the largest shares of the heat on this mesh of 2,205 wavevectors, each with its number of equivalent wavevectors, its frequency, speed and lifetime, and their joint share: branch 3 at q = (0, 0, 1/5), ×2, 13 cm⁻¹, 2.4 km/s, 89 ps, 4.0%; branch 5 at q = (2/21, 1/21, 2/5), ×12, 60 cm⁻¹, 3.4 km/s, 9.0 ps, 2.7%; branch 3 at q = (1/21, 0, 1/5), ×6, 25 cm⁻¹, 3.9 km/s, 8.2 ps, 2.3%; branch 1 at q = (0, 1/21, 1/5), ×6, 13 cm⁻¹, 1.8 km/s, 31 ps, 1.8%; branch 1 at q = (0, 1/21, 2/5), ×6, 21 cm⁻¹, 2.0 km/s, 28 ps, 1.6%; branch 1 at q = (1/21, 0, 0), ×6, 8 cm⁻¹, 1.7 km/s, 27 ps, 1.6%; branch 3 at q = (1/21, 0, 0), ×6, 23 cm⁻¹, 4.3 km/s, 3.5 ps, 1.4%; branch 5 at q = (2/21, 1/21, 1/5), ×12, 59 cm⁻¹, 3.5 km/s, 3.9 ps, 1.3%. The modes nearest Γ also stand for the longer waves that the mesh misses, so their shares, and those of the lowest frequencies, depend on the mesh. The four-phonon rates are sampled at random, so the lifetime and share of a mode that is scattered mostly that way can be far off.", "It would be 56% higher without four-phonon scattering, 7% higher with one isotope of each element, and 1% lower by relaxation times, which treat every collision as resisting the flow. Tunnelling between modes gives 18% of it, or 0.15 W/(m K), which is left out of the shares of the heat above. Our own correction for the longest sound waves, which phono3py's mesh samples poorly, gives 6% of the conductivity. In grains of 100 nm, whose walls scatter every phonon, it is 0.77 W/(m K), or 91% as much. That includes 0.15 W/(m K) of tunnelling, which was calculated again with the walls' scattering added to the modes' widths. Of the heat in those grains, tunnelling aside, half is carried below 66 cm⁻¹ and nine tenths below 168, and the lowest three branches carry 32%. Tunnelling isn't calculated again for the mean values without four-phonon scattering and with one isotope of each element, but is held at 0.15 W/(m K).", "By the fitted force constants, the lowest optical mode at Γ is 27 cm⁻¹, moving the atoms mostly perpendicular to c, with 72% of its kinetic energy on Te (46% on Te3 and 13% on Te2) and 15% on Ti; and the lowest mode of the waves that double the cell, at A, is 16 cm⁻¹, moving the atoms mostly perpendicular to c, with 72% of its kinetic energy on Te (36% on Te1 and 35% on Te2) and 27% on Mo. Under 40 cm⁻¹ the fit can be off by tens of cm⁻¹, and can hide a weak instability. A mode can be low because its atoms are heavy, so these shares needn't show which atom is held most loosely.", "At 300 K its phonons are strongly damped. Heat then also shifts their frequencies, which is left out, and can change the value by a third or more.", "A separate calculation of its harmonic spectrum, by frozen waves, found no imaginary mode at its own wavevectors.", "The remaining notes are on the crystal's structure and ground state.", "The crystal's relaxation moved far from the starting structure.", "The magnetic order is undecided, since the lowest states are too close to rank with confidence."]}, "run_times": {"this_property": ["Drawing of randomly displaced supercells: 1 s on 4 vCPUs (Intel Xeon).", "r²SCAN+rVV10 single point, 190 runs (spin-polarised): from 9 s (18 atoms, 32 k-points) to 82 s (30 atoms, 72 k-points) on 16 vCPUs (AMD EPYC), summing to 87 min.", "PBEsol+U single point, 2 runs (6 atoms, 98 k-points, spin-polarised): 22 to 34 s each on 4 vCPUs (AMD EPYC).", "PBEsol+U search for the lowest filling of the orbitals, 3 runs (6 atoms, spin-polarised, light settings): from 6 s (25 k-points) to 2.1 min (36 k-points) on 4 vCPUs (AMD EPYC), summing to 3.0 min.", "PBEsol+U single point, 6 runs (6 atoms, spin-polarised): from 7 s (36 k-points, light settings) to 16 s (98 k-points) on 4 vCPUs (AMD EPYC), summing to 71 s.", "PBEsol+U relaxation (6 atoms, 324 k-points, spin-polarised, 10 steps): 1.9 min on 4 vCPUs (AMD EPYC).", "PBEsol+U relaxation, 4 runs (6 atoms, spin-polarised): from 29 s (288 k-points, 6 steps) to 1.7 min (363 k-points, 19 steps) on 16 vCPUs (AMD EPYC), summing to 3.6 min.", "PBEsol+U single point with band energies (6 atoms, 720 k-points, bands at 446 k-points, spin-polarised): 39 s on 16 vCPUs (AMD EPYC).", "phono3py and FourPhonon, phonon Boltzmann transport with three-phonon scattering and randomly sampled four-phonon processes, after a fit of force constants to given forces (6 atoms, 2,205 three-phonon q-points): 3.7 min on 16 vCPUs (AMD EPYC).", "Together these used 26 vCPU-hours."]}}